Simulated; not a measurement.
{"formula": "SrGaTeO5", "space_group": "C2/c", "property": "surface energy and work function", "of": {"face": "(0 0 1)", "termination": "half a plane of Te, with O at 0.56 Å beneath it as cut"}, "method": {"name": "r²SCAN on a slab", "program": "dft", "known_error": "In our r²SCAN tests, work functions were 0.2 eV too low on average and up to 0.7 (37 faces of 16 crystals), and five elements' mean surface energies within 21% of measurement; compounds' are untested."}, "notes": ["The surface stress is rough: in our test on one face of a metal, it went from 0.8 to 1.9 N/m with the mesh and the thickness.", "The cut leaves half of one plane on each side, and a face that ends in a whole plane can have very different values.", "The cut breaks 9.2 Te–O (1.99 to 2.07 Å) and 6.1 Sr–O (2.75 Å) bonds per nm², besides 6.1 Sr–O (3.45 Å) contacts, for the two new faces together.", "The slab is bare and stoichiometric. A learned potential (PET-OMat) chose its cut and starting positions, from which r²SCAN relaxed it, with its middle held. A reconstruction may have been missed, and no other thickness was tried.", "The values leave out spin–orbit coupling."], "caution": "Some of these results are doubtful; see the notes after them.", "structure": {"cell": {"a": 6.968, "b": 9.372, "c": 7.594, "beta": 114.24}, "sites": [["Sr", "4e", 0, 0.3333, 0.25], ["Ga", "4e", 0, 0.6873, 0.25], ["Te", "4a", 0, 0, 0], ["O", "4e", 0, 0.0645, 0.25], ["O", "8f", 0.1003, 0.204, 0.6021], ["O", "8f", 0.1925, 0.4405, 0.9185]], "relaxed_in": "r²SCAN", "starting_structure": "a calculated one from the Alexandria database", "slab": {"atoms": 64, "thickness_A": 13.8, "surface_cell": {"a": 6.97, "b": 9.37, "gamma": 90.0}}}, "values": {"surface_energy_J_per_m2": null, "work_function_eV": null, "tensile_surface_stress_averaged_over_directions_N_per_m": -0.6, "outer_atoms_move_out_from_slab_middle_A": {"Te": -0.36}}, "ground_state": {"method": "r²SCAN", "program": "dft", "energy_above_hull_meV_per_atom": 115, "magnetic_order": "none"}, "notes_on_the_results": {"notes": ["Relaxed in a learned potential, the crystal would itself distort in this face's cell. That may have lowered the surface energy by up to 0.08 J/m², so it isn't given as a value. The slab's free planes may have distorted too, so its other values are less sure.", "The crystal has next to no gap, but the slab has one of 0.42 eV, and its Fermi level is taken at the middle of that. So its levels are unreliable, and aren't given as values.", "Relaxing moves Sr atoms by up to 1.5 Å, so the values are of a face that has rearranged, and may no longer end as it was cut.", "Another cut of this face gives 0.75 J/m², as the mean of its two sides.", "The remaining notes are on the crystal's structure and ground state.", "By the formula's charges, its Te has a partly filled s shell, so in the real crystal those ions may split into two valences and open a gap. In our tests BaBiO₃, SrBiO₃ and BiO₂ were metals with one Bi site, but had gaps in lower forms with two."]}, "run_times": {"this_property": ["The learned potential PET-OMat, first guess at the structure, which DFT may not use (16 atoms): 8 s on 4 vCPUs (AMD EPYC).", "The learned potential PET-OMat, screening and relaxations of candidate slabs, 4 runs (at most 112 atoms): from 2.0 min (1 face) to 10 min (13 faces) on 16 vCPUs, summing to 18 min.", "r²SCAN relaxation in a fixed cell, 4 runs (cell with vacuum): from 1.9 min (32 atoms, 35 k-points, 8 steps) to 3.7 min (64 atoms, 24 k-points, 9 steps) on 16 vCPUs (Intel Xeon), summing to 10 min.", "r²SCAN single point, 8 runs: from 51 s (16 atoms, 10×10×10 k-mesh) to 3.2 min (32 atoms, 80 k-points, cell with vacuum) on 16 vCPUs (Intel Xeon), summing to 15 min.", "r²SCAN single point with band energies, 2 runs (cell with vacuum): 2.8 min (64 atoms, 48 k-points, bands at 17 k-points) and 4.5 min (32 atoms, 80 k-points, bands at 29 k-points) on 16 vCPUs (Intel Xeon).", "Together these used 14 vCPU-hours.", "These runs were for 4 cuts of its faces together."]}}